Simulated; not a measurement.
{"material": "amorphous In₇₉Ga₂₁ oxide", "nominal_atomic_percent": {"Ga": 8.4, "In": 31.6, "O": 60.0}, "how_its_cells_were_made": "The learned potential PET-MAD-S 1.6 cooled 6 melts of about 100 atoms (starting temperature 3300 to 4000 K) at 73 to 89 K/ps, with its pressure corrected to DFT's, to 45% of their starting temperature, and then to 300 K in a few ps. VASP, in r²SCAN+rVV10 without spin, then relaxed each glass's atoms and volume at 0 K. Springs kept the hot anions from pairing. So fast a quench leaves more disorder than a real glass has, and the composition may really crystallise or unmix.", "cell": "Number 1 of 6. One cell's values scatter about the glass's.", "atoms_in_the_cell": {"Ga": 8, "In": 32, "O": 60}, "structure": {"method": "A learned potential's quench, last relaxed in r²SCAN+rVV10 by our DFT code.", "cubic_cell_side_angstrom": 10.904, "positions_angstrom": {"Ga": [[3.24, 6.07, 4.83], [10.65, 2.47, 3.27], [10.24, 0.19, 5.82], [10.06, 5.19, 5.29], [4.86, 9.57, 3.35], [0.8, 8.9, 9.99], [3.41, 9.93, 10.51], [3.74, 1.87, 10.72]], "In": [[3.82, 8.69, 7.6], [3.21, 6.87, 10.67], [2.22, 3.1, 5.04], [8.43, 5.04, 2.77], [2.53, 0.76, 7.7], [6.07, 1.49, 8.82], [6.39, 7.66, 9.23], [1.67, 6.1, 7.62], [8.45, 7.21, 0.34], [1.63, 8.76, 4.81], [9.0, 10.88, 8.98], [9.7, 7.46, 7.61], [10.14, 9.95, 1.54], [8.9, 8.17, 3.89], [5.63, 6.64, 2.35], [8.62, 2.26, 0.63], [7.85, 0.41, 3.71], [5.57, 2.47, 2.97], [8.25, 2.77, 5.92], [7.91, 4.52, 8.58], [0.1, 4.59, 10.78], [0.48, 6.98, 2.24], [4.26, 4.15, 7.94], [7.22, 9.34, 6.41], [2.67, 4.36, 1.86], [5.81, 4.4, 0.32], [5.15, 0.83, 5.81], [10.88, 2.9, 7.97], [0.81, 1.43, 0.05], [2.94, 0.74, 2.81], [6.51, 10.4, 0.88], [6.53, 6.14, 5.84]], "O": [[9.97, 6.29, 3.7], [0.22, 3.88, 4.54], [10.87, 8.87, 3.23], [2.3, 1.98, 9.51], [2.35, 9.93, 8.93], [2.76, 7.49, 6.27], [9.72, 1.12, 7.37], [4.36, 2.08, 7.43], [10.17, 2.59, 10.0], [1.56, 5.9, 0.8], [6.44, 6.4, 0.01], [4.92, 3.15, 9.8], [3.22, 4.48, 3.79], [5.81, 7.96, 7.24], [8.2, 9.75, 2.34], [8.39, 6.54, 8.98], [10.73, 10.51, 10.19], [1.37, 2.1, 6.68], [4.43, 8.43, 9.69], [3.08, 9.76, 3.71], [7.18, 1.41, 1.93], [7.69, 3.84, 10.54], [0.03, 6.48, 6.29], [5.05, 6.58, 4.44], [9.49, 4.17, 7.0], [2.58, 0.43, 0.74], [10.3, 1.06, 1.64], [8.14, 7.46, 5.78], [9.27, 3.25, 2.38], [3.99, 1.89, 4.37], [4.06, 2.77, 1.42], [2.21, 8.63, 0.32], [8.74, 9.21, 7.89], [2.04, 7.0, 3.72], [1.08, 3.24, 1.17], [3.39, 5.86, 8.88], [8.07, 4.75, 4.93], [4.83, 0.33, 10.31], [2.92, 4.78, 6.34], [9.65, 5.65, 1.0], [9.55, 1.54, 4.62], [5.26, 8.62, 1.85], [0.58, 7.61, 8.75], [4.2, 5.65, 1.12], [6.35, 4.41, 2.39], [7.48, 8.98, 10.51], [10.42, 8.17, 0.54], [0.76, 10.07, 6.12], [6.11, 10.0, 4.64], [7.62, 0.82, 10.22], [6.72, 1.91, 4.74], [7.69, 7.02, 2.51], [1.36, 1.7, 3.62], [7.34, 2.72, 7.77], [0.7, 4.66, 8.82], [6.08, 5.18, 7.61], [3.68, 10.41, 6.51], [5.01, 0.28, 2.37], [6.48, 0.1, 7.34], [8.84, 10.0, 5.11]]}}, "density": {"method": "The volume that VASP's r²SCAN+rVV10 gave after the learned potential's quench.", "known_error": "It was 4% from the measured density (root mean square) in 45 oxide glasses and dense films.", "g_per_cm3": 6.65}, "thermal_conductivity": {"method": "Calculated by the harmonic theory of Allen and Feldman, in r²SCAN+rVV10 without spin, by our plane-wave PAW DFT code. That relaxed the cell's atoms again at its volume, to 0.003 eV/Å, and found its force constants by perturbation theory, at 500 eV and Γ. They were interpolated to 4×4×4 wavevectors, with the long-ranged forces of the Born charges. A mode's diffusivity sums its couplings to the others by the heat flux, and we gave that sum's delta function a Gaussian's standard deviation of 1 meV, which is four spacings of the lower half of the modes. The modes have Bose–Einstein statistics, and the structure is frozen at every temperature. Anharmonicity, the long free paths of sound waves, any electrons' heat and a film's interfaces are left out.", "known_error": "It usually reads low, and it failed its check on films. For about 55 bulk oxide glasses at room temperature, it gave a median 0.8 of the measured value, and 0.65 to 1.1 for eight in ten. About a quarter of those were measured as diffusivities, which we multiplied by our own heat capacities. For 19 oxide and nitride films the median was 0.8 too, but that range was 0.5 to 1.6, and it predicted the changes between one laboratory's films no better than assuming none. In–Zn and In–Ga–Zn oxides read 0.45 to 0.75, and no oxide of Hf or Zr could be checked. Other temperatures are nearly unchecked, and the cold values can be much lower still, as Si₃N₄'s was at 100 K.", "at_300_k_w_per_m_k": 0.819, "along_x_y_and_z_at_300_k_w_per_m_k": [0.793, 0.88, 0.783], "by_temperature_w_per_m_k": {"100 K": 0.466, "150 K": 0.61, "200 K": 0.707, "250 K": 0.774, "300 K": 0.819, "400 K": 0.873, "500 K": 0.902, "600 K": 0.919}}, "dielectric_response": {"method": "Perturbation theory in r²SCAN+rVV10 by our DFT code, on a shifted 2×2×2 mesh, with the ions' part from the harmonic modes at Γ. One soft mode can dominate that part in a cell.", "known_error": "These weren't themselves checked against measurements. In 356 oxide cells both constants were a median 2% above those of a method in VASP, whose static constant erred by about 25% against measured oxides. That one was 1.6 to 1.8 times too high for five of nine films with much La or Zr, and only 0.4 to 0.6 of the four highest measured constants, those of Nb₂O₅, SrTa₂O₆, LaLuO₃ and a bismuth borate.", "electronic_dielectric_constant": 4.35, "static_dielectric_constant": 18.8, "mean_born_charges_e": {"Ga": 3.02, "In": 3.25, "O": -2.13}}, "run_times": ["r²SCAN+rVV10 relaxation, perturbation theory with a field and Allen–Feldman sums in our DFT code (100 atoms): 582 s on 16 vCPUs (AMD EPYC)."]}